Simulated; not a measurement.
{"formula": "Pd2Pt5Cu2", "space_group": "C2/m", "property": "relaxed structure and formation energy", "method": {"name": "r²SCAN", "program": "dft", "known_error": "On alloys and other crystals with few anions or none in our tests, it missed measured formation enthalpies by 0.05 eV per atom and volumes by 1.5% on average. Its competing phases and elements may have used any of our builds. Put on one zero, their energies agreed within 0.13 meV per atom in nine of ten, but about one magnetic run in fifty ended in another state."}, "notes": ["A learned potential took the relaxation's first steps, and DFT finished it. No distortion of lower symmetry was looked for, except any that an order of spins or orbitals brings, so the crystal may be unstable against one.", "The values with spin–orbit coupling rest on a further run, with no atom moved. All the others leave it out.", "The hull is built from a list of measured and predicted phases of these elements, in the same method. Most of those were relaxed by a learned potential and then loosely by DFT, which in a few left the potential's cell as it was.", "In our tests the cohesive energies of 22 transition metals missed by 0.4 eV per atom on average, and a compound carries its elements' errors in proportion.", "The states at the Fermi level are averaged over about 0.1 eV.", "A label such as Pt1 counts that element's sites, in the structure's order.", "The formation energy is relative to fcc Pd (ferromagnetic in r²SCAN, unlike the real metal; the moments lower that metal by about 10 meV per Pd atom), fcc Pt and fcc Cu.", "Our list of phases has no other structure of this formula, so none was compared."], "structure": {"cell": {"a": 11.543, "b": 3.889, "c": 6.1, "beta": 108.45}, "sites": [["Pd", "4i", 0.3324, 0, 0.0012], ["Pt", "2a", 0, 0, 0], ["Pt", "4i", 0.1156, 0, 0.6607], ["Pt", "4i", 0.439, 0, 0.6623], ["Cu", "4i", 0.2223, 0, 0.3353]], "relaxed_in": "r²SCAN", "before_relaxation": {"source": "a calculated one from the Alexandria database", "space_group": "C2/m", "cell": {"a": 11.694, "b": 3.93, "c": 6.152, "beta": 108.54}, "sites": [["Pd", "4i", 0.3326, 0, 0.0013], ["Pt", "2a", 0, 0, 0], ["Pt", "4i", 0.1152, 0, 0.6611], ["Pt", "4i", 0.4396, 0, 0.6625], ["Cu", "4i", 0.2223, 0, 0.3356]]}}, "values": {"formation_energy_eV_per_atom": -0.081, "energy_above_hull_meV_per_atom": 38, "cohesive_energy_eV_per_atom": 5.01, "band_gap_eV": 0.0, "states_at_fermi_level_per_eV_per_atom": 1.23, "unenhanced_sommerfeld_coefficient_mJ_per_K2_per_mol_of_atoms": 2.9, "density_g_per_cm3": 16.82, "volume_Å3_per_atom": 14.43, "magnetic_order": "none", "formation_energy_with_spin_orbit_eV_per_atom": -0.081, "band_gap_with_spin_orbit_eV": 0.0, "states_at_fermi_level_with_spin_orbit_per_eV_per_atom": 1.1, "dimensions_of_bonding": 3, "is_polar": false, "nearest_neighbours_Å": {"Pt–Cu": 2.65, "Pd–Pt": 2.7}, "neighbours": {"Pd": "7 Pt at 2.70 to 2.78 Å, 2 Pd at 2.72 Å and 3 Cu (1 at 2.72 and 2 at 2.75 Å) [cuboctahedron]", "Pt1": "2 Cu at 2.73 Å, 4 Pd at 2.74 Å and 6 Pt (4 at 2.76 and 2 at 2.79 Å) [cuboctahedron]", "Pt2": "3 Cu (1 at 2.65 and 2 at 2.69 Å), 6 Pt at 2.70 to 2.82 Å and 3 Pd (1 at 2.70 and 2 at 2.76 Å) [cuboctahedron]", "Pt3": "3 Cu (1 at 2.66 and 2 at 2.70 Å), 7 Pt at 2.70 to 2.82 Å and 2 Pd at 2.72 and 2.78 Å [cuboctahedron]", "Cu": "7 Pt at 2.65 to 2.73 Å, 3 Pd (1 at 2.72 and 2 at 2.75 Å) and 2 Cu at 2.72 Å [cuboctahedron]"}, "lowest_mixture_of_other_formulas": [{"formula": "Pt3Cu", "space_group": "Cmmm", "share_of_atoms": 0.444, "formation_energy_eV_per_atom": -0.141, "structure_is_from": "Alexandria"}, {"formula": "PdPt2Cu", "space_group": "Imma", "share_of_atoms": 0.333, "formation_energy_eV_per_atom": -0.122, "structure_is_by_analogy": true}, {"formula": "Pd5Pt2Cu", "space_group": "Immm", "share_of_atoms": 0.222, "formation_energy_eV_per_atom": -0.067, "structure_is_by_analogy": true}], "energy_above_that_mixture_meV_per_atom": 38}, "notes_on_the_results": {"notes": ["No lower state came from starting with parallel or opposed spins."]}, "run_times": {"relaxation_and_ground_state": ["The learned potential PET-MAD, first guess at the structure, which DFT may not use (9 atoms): 10 s on 4 vCPUs (Intel Xeon).", "r²SCAN single point, 3 runs (9 atoms): from 9 s (72 k-points, spin-polarised) to 13 s (288 k-points, light settings) on 4 vCPUs (AMD EPYC), summing to 31 s.", "r²SCAN single point, 17 runs: from 8 s (9 atoms, 270 k-points, spin-polarised, light settings) to 23 s (18 atoms, 144 k-points, spin-polarised, light settings) on 16 vCPUs (AMD EPYC), summing to 3.5 min.", "r²SCAN relaxation, 2 runs (9 atoms): 11 s (288 k-points, 5 steps) and 24 s (784 k-points, 4 steps) on 16 vCPUs (AMD EPYC).", "r²SCAN single point with band energies (9 atoms, 360 k-points, bands at 465 k-points): 21 s on 16 vCPUs (AMD EPYC).", "r²SCAN single point with density of states (9 atoms, 240 k-points, 1,920-point k-mesh for the density of states): 12 s on 16 vCPUs (AMD EPYC).", "r²SCAN+SOC single point with density of states (9 atoms, 240 k-points, 1,920-point k-mesh for the density of states): 66 s on 16 vCPUs (AMD EPYC).", "Together these used 94 vCPU-minutes."]}}